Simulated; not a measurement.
{"formula": "Ca3Cu2Zn", "space_group": "P4/mmm", "property": "electric field gradients and quadrupole couplings", "method": {"name": "r²SCAN", "program": "dft", "known_error": "In our tests on 74 crystals, 83 quadrupole couplings of various elements lay typically 10% from the measured ones, and within 25% four times in five, though small ones can be far off."}, "notes": ["The gradients are for atoms at rest. Vzz is the tensor's principal value of largest size. A coupling is the size of eQVzz/h, for the isotope's tabulated quadrupole moment Q (Stone, IAEA, INDC(NDS)-0833, 2021). A site's number counts its element's sites in the structure's order."], "caution": "Some of these results are doubtful; see the notes after them.", "structure": {"cell": {"a": 3.564, "c": 10.775}, "sites": [["Ca", "1a", 0, 0, 0], ["Ca", "2g", 0, 0, 0.3265], ["Cu", "2h", 0.5, 0.5, 0.1631], ["Zn", "1d", 0.5, 0.5, 0.5]], "relaxed_in": "r²SCAN", "starting_structure": "a guess, made by putting other elements into a structure that a learned potential had relaxed, and scaling its cell"}, "values": {"sites": {"Ca1": {"Vzz_1e21_V_per_m2": 0.25, "asymmetry": 0.0, "isotope": "43Ca", "quadrupole_coupling_size_MHz": 0.25, "highest_NQR_line_MHz": 0.054}, "Ca2": {"Vzz_1e21_V_per_m2": -0.05, "asymmetry": 0.0, "isotope": "43Ca", "quadrupole_coupling_size_MHz": 0.046, "highest_NQR_line_MHz": 0.01}, "Cu": {"Vzz_1e21_V_per_m2": -0.68, "asymmetry": 0.0, "Vzz_axis": "along c", "isotope": "63Cu", "quadrupole_coupling_size_MHz": 3.63, "highest_NQR_line_MHz": 1.81}, "Zn": {"Vzz_1e21_V_per_m2": null}}}, "ground_state": {"method": "r²SCAN", "program": "dft", "energy_above_hull_meV_per_atom": 96, "magnetic_order": "none"}, "notes_on_the_results": {"notes": ["In 10²¹ V/m², Vzz comes out as +0.3 (asymmetry 0.00) at Zn. That isn't given as a value, since it changes much with the k-points.", "By Löwdin's projections, Cu's d orbitals hold 9.79 electrons, and dxy + dx²−y² − (dxz + dyz)/2 − dz² is 0.00, with z along the axis of Vzz. These counts move charge from anions to cations, so they compare only between sites with like neighbours, and to about 0.03 electron. A positive imbalance makes Vzz more positive, but uneven p orbitals, which aren't counted, often outweigh it.", "At Ca1 and Ca2, a coarser mesh of k-points may change the gradient by up to a quarter, or by 0.04 × 10²¹ V/m² where it is small."]}, "run_times": {"this_property": ["r²SCAN single point with electric field gradients (6 atoms, 2,890 k-points): 15 s on 16 vCPUs (Intel Xeon).", "r²SCAN single point with electric field gradients (6 atoms, 1,296 k-points): 40 s on 4 vCPUs (Intel Xeon).", "r²SCAN single point (6 atoms, 600 k-points): 11 s on 4 vCPUs (Intel Xeon).", "Together these used 7.4 vCPU-minutes."]}}